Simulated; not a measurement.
{"formula": "FePS3", "space_group": "P-1", "property": "relaxed structure and ground state", "method": {"name": "RPBE", "program": "dft", "in_general": "The crystal is relaxed with density functional theory in a plane-wave PAW code, using RPBE, a GGA functional, with spin. DFT starts from a learned potential's guess (PET-MAD or PET-OMat) where that lies near the starting structure, and from the starting structure too where the guess goes far. A few collinear magnetic orders are tried wherever a moment survives, and the relaxation keeps the starting symmetry unless such an order lowers it. All this is at 0 K, for perfectly ordered crystals, without zero-point energy, spin–orbit coupling, a Hubbard U or long-range dispersion forces."}, "caution": "Some of these results are doubtful; see the notes after them.", "structure": {"cell": {"a": 6.011, "b": 6.024, "c": 8.563, "alpha": 73.62, "beta": 83.04, "gamma": 60.49}, "sites": [["Fe", "2i", 0.1309, 0.1279, 0.5], ["P", "2i", 0.4864, 0.461, 0.6343], ["S", "2i", 0.1535, 0.442, 0.6856], ["S", "2i", 0.1829, 0.8973, 0.2918], ["S", "2i", 0.4854, 0.7718, 0.6883]], "relaxed_in": "RPBE", "starting_structure": "a measured one from the Crystallography Open Database", "before_relaxation": {"space_group": "C2/m", "cell": {"a": 5.934, "b": 10.28, "c": 6.772, "beta": 107.2}, "sites": [["Fe", "4g", 0, 0.1672, 0], ["P", "4i", 0.4429, 0, 0.8292], ["S", "4i", 0.2508, 0, 0.2474], ["S", "8j", 0.2481, 0.3341, 0.2479]]}}, "values": {"volume_Å3_per_atom": 25.89, "density_g_per_cm3": 2.35, "formation_energy_eV_per_atom": -0.233, "band_gap_eV": 0.75, "least_direct_gap_eV": 0.75, "magnetic_order": "antiferromagnetic", "net_spin_moment_μB_per_formula_unit": 0.0, "largest_atomic_spin_moment_μB": 3.33}, "measured": ["The calculation began from the structure of COD 1527654 (Klingen et al., Zeitschrift für anorganische und allgemeine Chemie 401, 97, 1973)."], "notes_on_the_results": {"notes": ["Relaxed FePS₃: space group P-1, 10 atoms in the primitive cell, 25.89 Å³ per atom, 2.35 g/cm³", "The crystal began in space group C2/m with 10 atoms in the primitive cell, and lost some of that symmetry.", "Neighbours: Fe has 6 S (4 at 2.46 to 2.48 and 2 at 2.85 to 2.86 Å) and 1 Fe at 2.69 Å [FeS₆ octahedron, uneven bonds, angles 81 to 114°]. P has 3 S (2 at 2.05 and 1 at 2.08 Å) and 1 P at 2.22 Å. S1 has 1 P at 2.05 Å and 2 Fe at 2.48 and 2.85 Å. S2 has 1 P at 2.08 Å and 2 Fe at 2.46 Å. S3 has 1 P at 2.05 Å and 2 Fe at 2.47 and 2.86 Å.", "The strongest bonds, judged by their lengths, form layers, and the shortest contact between those is S–S at 5.27 Å.", "DFT ends in this structure both from the starting structure and from a learned potential's guess.", "Formation energy: −0.233 eV per atom, from ferromagnetic bcc Fe (space group Im-3m), black P (space group Cmce; measured enthalpies usually start from red P or else from white P, which lies higher) and orthorhombic S₈ (space group Fddd).", "Magnetism: antiferromagnetic, with no net moment. Spins are parallel out to 3.92 Å, and opposed in all of the Fe–Fe pairs at 3.95 Å. The spins form (010) layers 1.3 to 3.8 Å apart, two up and two down. The moments within atomic spheres, whose radii are about 0.4 of each atom's shortest bond and so grow with it, are Fe ±3.33, S3 ±0.06, S2 ±0.08 μB.", "This is the lowest state found from 23 collinear starts. On one structure from earlier in the search, far from the final one, rougher runs with fewer k-points give the states these energies in meV per Fe, by the share of Fe–Fe pairs that are opposed: none at 3.31 Å, all at 3.86 Å and none at 8.35 Å, −39; none at 3.31 Å, all at 3.86 Å and all at 8.35 Å, −39; this order (half at 3.31 Å, none at 3.86 Å and half at 8.35 Å), −12.2; none at 3.31 Å, none at 3.86 Å and all at 8.35 Å, −0.2; parallel, 0; all at 3.31 Å, all at 3.86 Å and all at 8.35 Å, +40. With each relaxed and with the full k-points, this state lies 41 meV per Fe below parallel spins. The order that is lowest in the list ends 36 meV per Fe above this one. It seems to lack the change of structure that this one has. So that difference may be no coupling of the spins, and the pattern of the opposed spins is in doubt. The list leaves out further states, from +74 up. In the list, the states at −39, −0.2 and 0 are metals.", "This order ends lower than in the list, after a relaxation that strains the crystal by up to 1.2% and shifts atoms by up to 0.34 Å.", "Parallel spins gain 29 meV per Fe by a distortion that changes the crystal's symmetry, to which an opposed order led, and the comparison allows for that.", "Band gap (RPBE): 0.75 eV, direct. That is in the zone of the magnetic cell, which is twice as large as the crystal's primitive cell and folds its bands."], "on_the_method": {"caveats": ["The order that is lowest in the list ends 36 meV per Fe above this one. It seems to lack the change of structure that this one has. So that difference may be no coupling of the spins, and the pattern of the opposed spins is in doubt.", "Its layers, chains or molecules are all but unbound in this functional, so its volume probably depends on where the relaxation stopped."]}}, "run_times": {"this_calculation": ["RPBE single point, 16 runs (10 atoms): from 4 s (120 k-points, light settings) to 32 s (180 k-points, spin-polarised, light settings) on 4 vCPUs (AMD EPYC), summing to 4.3 min.", "RPBE single point, 19 runs (20 atoms, spin-polarised, light settings): from 5 s (96 k-points) to 42 s (72 k-points) on 16 vCPUs, summing to 6.0 min.", "RPBE relaxation, unconverged, 4 runs (30 steps): from 2.0 min (10 atoms, 180 k-points) to 7.7 min (20 atoms, 72 k-points, spin-polarised) on 16 vCPUs, summing to 17 min.", "RPBE relaxation, 15 runs: from 6 s (10 atoms, 180 k-points, 2 steps) to 4.9 min (20 atoms, 90 k-points, spin-polarised, 21 steps) on 16 vCPUs, summing to 24 min.", "RPBE single point with band energies, 2 runs (20 atoms, 72 k-points, spin-polarised): 32 s (bands at 45 k-points) and 56 s (bands at 176 k-points) on 16 vCPUs (AMD EPYC).", "Together these used 13 vCPU-hours."]}}